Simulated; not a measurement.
{"formula": "CsRb(NO3)2", "space_group": "C2/c", "property": "band gap", "method": {"name": "HSE06, without phonons or spin–orbit coupling, but for the values that name the coupling", "program": "dft", "known_error": "In our tests on crystals other than halides to which it gave 4 to 6 eV, HSE06 missed 14 measured band gaps by 0.4 eV on average, nearly always too narrow, and 28 edges of absorption by as much, either way."}, "notes": ["The nitrate ion also absorbs light near 4.1 eV, by an excitation within the ion, which a band gap leaves out (in water at 303 nm: Holliman et al., 2017, Sci. Rep. 7, 11105).", "Coordinates of k are in the reciprocal axes of the conventional cell."], "structure": {"cell": {"a": 9.546, "b": 11.449, "c": 7.798, "beta": 110.91}, "sites": [["Cs", "4e", 0, 0.1397, 0.25], ["Rb", "4e", 0, 0.6085, 0.25], ["N", "8f", 0.2395, 0.3804, 0.2788], ["O", "8f", 0.1176, 0.382, 0.1456], ["O", "8f", 0.1886, 0.2131, 0.6749], ["O", "8f", 0.2115, 0.0275, 0.6326]], "relaxed_in": "r²SCAN", "starting_structure": "a calculated one from the Alexandria database"}, "values": {"band_gap_eV": 5.2, "gap_type": "direct", "valence_top_at": "zone-boundary point k = (0, 1, 0)", "conduction_bottom_at": "zone-boundary point k = (0, 1, 0)", "least_direct_gap_eV": 5.2, "band_gap_with_spin_orbit_eV": 5.2}, "ground_state": {"method": "r²SCAN", "program": "dft", "energy_above_hull_meV_per_atom": 13, "band_gap_eV": 3.72, "magnetic_order": "none"}, "notes_on_the_results": {"notes": ["Spin–orbit coupling doesn't change the gap in r²SCAN on this structure, and so is taken not to change HSE06's."]}, "run_times": {"this_property": ["HSE06 single point with band energies (20 atoms, 18 k-points, bands at 4 k-points): 11 s on 16 vCPUs (AMD EPYC).", "r²SCAN+SOC single point with band energies (20 atoms, 3×3×3 k-mesh, with a search for the band edges over many further k-points): 26 s on 16 vCPUs (Intel Xeon).", "Together these used 9.9 vCPU-minutes.", "Of these, the runs added for a study of the band edges with spin–orbit coupling (methods run: r²SCAN+SOC) used 6.9 vCPU-minutes.", "A calculation may also rest on runs that weren't added for it."]}}